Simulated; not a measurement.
{"formula": "KTl2ZnF5", "space_group": "Immm", "property": "effective masses", "method": {"name": "r²SCAN without spin–orbit coupling or phonons, as the bare bands' conductivity masses, averaged over each edge's carriers at 300 K", "program": "The DFT code and BoltzTraP2 26.3.1", "known_error": "Without spin–orbit coupling, masses in compounds of Tl, Pb, Bi, Po or At can be far off, and in our tests on two lead chalcogenides were about four times the measured ones or more."}, "notes": ["A carrier's mass is the harmonic mean over directions.", "The distance to the next band is the least at one k-point, among the states within 0.1 eV of the edge.", "Spin–orbit coupling on its heavy atoms can change the masses markedly.", "Coordinates of k are in the reciprocal axes of the conventional cell.", "The remaining notes are on the crystal's structure and ground state.", "Without spin–orbit coupling, the gap in r²SCAN of a halide of Tl or Pb is typically about 10% too narrow.", "With spin–orbit coupling a gap in r²SCAN is usually too narrow, so it needn't be nearer the real one than the gap without."], "values": {"electron_mass_mₑ": 0.78, "electron_masses_by_direction_mₑ": {"along a": 0.47, "along b": 0.67, "along c": 4.0}, "electron_density_of_states_mass_mₑ": 1.6, "effective_density_of_conduction_states_at_300_K_per_cm3": 5.3e+19, "conduction_bottom_at": "zone-boundary point k = (0.5, 0.5, 0)", "distance_to_the_next_conduction_band_eV": 0.05, "hole_mass_mₑ": 2.0, "hole_masses_by_direction_mₑ": {"along c": 1.3, "along b": 2.2, "along a": 3.5}, "hole_density_of_states_mass_mₑ": 4.1, "effective_density_of_valence_states_at_300_K_per_cm3": 2.1e+20, "valence_top_at": "zone-boundary point k = (0.5, 0.5, 0)", "distance_to_the_next_valence_band_eV": 0.14}, "structure": {"cell": {"a": 3.983, "b": 6.014, "c": 13.21}, "sites": [["K", "2a", 0, 0, 0], ["Tl", "4j", 0.5, 0, 0.2921], ["Zn", "2c", 0.5, 0.5, 0], ["F", "2d", 0.5, 0, 0.5], ["F", "8l", 0, 0.2369, 0.3901]], "relaxed_in": "r²SCAN", "starting_structure": "a calculated one from the Alexandria database"}, "ground_state": {"method": "r²SCAN", "program": "dft", "energy_above_hull_meV_per_atom": 46, "magnetic_order": "none"}, "run_times": {"this_property": ["r²SCAN single point with band energies (9 atoms, 60 k-points, bands at 77 k-points): 7 s on 4 vCPUs (AMD EPYC).", "r²SCAN single point with band energies, 4 runs (9 atoms, 60 k-points): from 8 s (bands at 289 k-points) to 11 s (bands at 320 k-points) on 16 vCPUs (Intel Xeon), summing to 35 s.", "BoltzTraP2, band interpolation and Boltzmann transport (9 atoms, 5 bands, 585 irreducible k-points): 8 s on 4 vCPUs (AMD EPYC).", "Together these used 10 vCPU-minutes."]}}